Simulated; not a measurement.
{"formula": "YCr4C4", "space_group": "I4/m", "property": "magnetic moments under pressure", "method": {"name": "r²SCAN, from cells of slightly less and more volume with the shape and atoms relaxed, at 0 K", "program": "dft", "known_error": "In our tests of r²SCAN on three strongly magnetic metals, the net moment's fall with pressure was within 12% of the measured one in two of them, but three times too small in YFe₂, and in 29 crystals whose d ln m/d ln V was 1 or more, another meta-GGA found no magnetic order in half, and typically differed by a factor of two in the rest."}, "notes": ["The remaining notes are on the crystal's structure and ground state.", "r²SCAN can give a metal moments that are too large, or that the real one lacks, and can choose the wrong order."], "caution": "The crystal's structure or ground state is in some doubt; see the notes after the results.", "structure": {"cell": {"a": 7.743, "c": 3.243}, "sites": [["Y", "2a", 0, 0, 0], ["Cr", "8h", 0.178, 0.3654, 0], ["C", "8h", 0.2534, 0.5991, 0]], "relaxed_in": "r²SCAN", "starting_structure": "a guess, made by putting other elements into another crystal's structure, and relaxing or resizing it with learned potentials"}, "values": {"log_moment_slope_with_log_volume": 2.66, "hydrostatic_bulk_modulus_GPa": 202}, "ground_state": {"method": "r²SCAN", "program": "dft", "energy_above_hull_meV_per_atom": 0, "magnetic_order": "ferromagnetic", "kind_of_order_is_decided_in_this_method": false}, "notes_on_the_results": {"notes": ["With 2% less and more volume (steps of 0.02 in ln V), and the shape and atoms relaxed, in the same magnetic order, the pressure changes by +4.21 and −3.88 GPa, which is a bulk modulus of 202 GPa. Each 1% of volume changes a by 0.34% and c by 0.32%.", "The integral of the spin density's size, which is 0.54 μB per atom, changes by −5.38% when squeezed and by +5.26% when stretched, so d ln m/d ln V is 2.66. The net moment changes by −0.161 and +0.154 μB per formula unit.", "The remaining notes are on the crystal's structure and ground state.", "The magnetic order is undecided, since the lowest states are too close to rank with confidence."]}, "run_times": {"this_property": ["r²SCAN relaxation in a fixed cell, 5 runs (9 atoms, 1,029 k-points, spin-polarised): from 15 s to 32 s (both of those: 4 steps) on 16 vCPUs (AMD EPYC), summing to 99 s."]}}